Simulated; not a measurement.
{"formula": "Ba2InO4", "space_group": "I4/mmm", "property": "band gap", "method": {"name": "HSE06, without phonons or spin–orbit coupling", "program": "dft", "known_error": "In our tests HSE06 and r²SCAN disagreed on which magnets are half-metals, as on Co₂MnSi and Co₂FeSi, and we have no test of one spin's gap against measurement."}, "notes": ["HSE06 exaggerates a metal's splitting of the spins, and can make a half-metal of one that really has no such gap, or no moments.", "The calculation keeps the crystal's symmetry, so it could miss a gap that needs orbitals or charges to order, or atoms to pair.", "The remaining notes are on the crystal's structure and ground state.", "Without a U, r²SCAN can turn an insulating oxide or halide with moments into a metal.", "r²SCAN can give a metal moments that are too large, or that the real one lacks, and can choose the wrong order."], "structure": {"cell": {"a": 4.223, "c": 13.305}, "sites": [["Ba", "4e", 0, 0, 0.3566], ["In", "2a", 0, 0, 0], ["O", "4c", 0, 0.5, 0], ["O", "4e", 0, 0, 0.1625]], "relaxed_in": "r²SCAN", "starting_structure": "a calculated one from the Alexandria database"}, "values": {"band_gap_eV": 0.0, "gap_of_one_spin_eV": 5.14, "sizes_of_the_largest_moments_within_atomic_spheres_μB": {"O": 0.31}}, "ground_state": {"method": "r²SCAN", "program": "dft", "energy_above_hull_meV_per_atom": 64, "band_gap_eV": 0.0, "magnetic_order": "ferromagnetic"}, "notes_on_the_results": {"notes": ["It is a half-metal in HSE06: the majority spin has a gap of 5.14 eV, with the Fermi level about 0.4 eV above the gap's lower edge.", "In r²SCAN it is a half-metal too."]}, "run_times": {"this_property": ["HSE06 single point with band energies (7 atoms, 147 k-points, bands at 9 k-points, spin-polarised): 5.2 min on 16 vCPUs (AMD EPYC)."]}}